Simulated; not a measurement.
{"formula": "LaNbO3(TeO3)", "space_group": "P-1", "property": "Seebeck coefficient against doping and temperature", "of": {"carriers": "electrons"}, "method": {"name": "Boltzmann equation at a constant relaxation time, on r²SCAN's bands with spin–orbit coupling", "program": "The DFT code and BoltzTraP2 26.3.1", "known_error": "In our only tests with gaps over 1 eV in r²SCAN, on three oxides and TiCoSb, whose gaps reach 2.2 eV, it fell short of all 14 measured coefficients, typically by a third. Our checks add no k-points between the lines that a note describes, so a value can occasionally be off by several times what they show, above all where many bands cross near an edge, as in a supercell."}, "notes": ["Each mass is that of one parabolic band with as many electrons and the same conductivity or Seebeck coefficient.", "The values without an axis are for grains of all orientations side by side. In so low a symmetry the axes are the conductivity's principal ones, which are found anew at each doping and temperature.", "While one sign of carrier conducts, the coefficient depends on how the relaxation time changes with energy, and not on its length. The second set of values has scattering in proportion to the density of states, which in doped crystals missed measurements by more, nearly always falling short, and sometimes had the wrong sign.", "Doping only moves the Fermi level in the static crystal's bands, which is crude at 10²¹ per cm³. Phonon drag and polarons are left out, and whether the crystal can be so doped or so heated isn't calculated.", "The remaining notes are on the crystal's structure and ground state.", "In a wide-gap oxide of Ti, V, Nb, Ta, Mo or W, the gap in r²SCAN is typically 0 to 15% below the measured edge of absorption, by our tests."], "caution": "Some of these results are doubtful; see the notes after them.", "values": {"net_doping_per_cm3": [1e+18, 1e+19, 1e+20, 1e+21], "seebeck_coefficient_microvolt_per_K": {"300 K": [-718, -519, -321, -120], "600 K": [-769, -570, -372, -173], "900 K": [-806, -607, -409, -212]}, "seebeck_coefficient_with_scattering_by_density_of_states_microvolt_per_K": {"300 K": [-706, -507, -310, -118], "600 K": [-763, -565, -366, -168], "900 K": [-805, -606, -408, -212]}, "seebeck_coefficient_by_axis_microvolt_per_K": {"best conducting": {"300 K": [-715, -517, -318, -121], "600 K": [-770, -571, -373, -174], "900 K": [-807, -609, -410, -213]}, "second": {"300 K": [-724, -526, -327, -118], "600 K": [-768, -569, -371, -173], "900 K": [-811, -613, -415, -220]}, "third": {"300 K": [-717, -518, -319, -119], "600 K": [-769, -570, -372, -171], "900 K": [-796, -597, -399, -196]}}, "conductivity_over_relaxation_time_1e18_per_ohm_m_s": {"300 K": [0.0041, 0.041, 0.4, 3.3], "600 K": [0.0024, 0.024, 0.24, 2.1], "900 K": [0.0017, 0.017, 0.17, 1.6]}, "conductivity_over_relaxation_time_by_axis_1e18_per_ohm_m_s": {"best conducting": {"300 K": [0.0068, 0.068, 0.66, 5.3], "600 K": [0.004, 0.04, 0.39, 3.4], "900 K": [0.0028, 0.028, 0.28, 2.6]}, "second": {"300 K": [0.0031, 0.031, 0.31, 2.5], "600 K": [0.0019, 0.019, 0.18, 1.6], "900 K": [0.0013, 0.013, 0.13, 1.2]}, "third": {"300 K": [0.0025, 0.025, 0.24, 1.9], "600 K": [0.0015, 0.015, 0.14, 1.2], "900 K": [0.001, 0.01, 0.1, 0.9]}}, "fermi_level_above_the_conduction_band_bottom_eV": {"300 K": [-0.17, -0.11, -0.05, 0.02], "600 K": [-0.39, -0.27, -0.15, -0.02], "900 K": [-0.62, -0.44, -0.26, -0.08]}, "conductivity_mass_in_electron_masses": {"300 K": [6.8, 6.8, 7.0, 8.6], "600 K": [12, 12, 12, 13], "900 K": [16, 16, 16, 18]}, "seebeck_mass_in_electron_masses": {"300 K": [5.7, 5.7, 5.6, 4.5], "600 K": [4.2, 4.2, 4.2, 3.8], "900 K": [3.7, 3.7, 3.7, 3.5]}, "highest_power_factor_over_relaxation_time_1e10_W_per_m_K2_s": {"300 K": 6.1, "600 K": 6.4, "900 K": 7.0}, "doping_at_that_power_factor_per_cm3": {"300 K": 4e+20, "600 K": 8e+20, "900 K": 1e+21}, "seebeck_coefficient_at_that_power_factor_microvolt_per_K": {"300 K": -194, "600 K": -196, "900 K": -212}, "gap_of_these_bands_eV": 3.85}, "structure": {"cell": {"a": 6.81, "b": 7.438, "c": 10.794, "alpha": 79.72, "beta": 76.99, "gamma": 89.75}, "sites": [["La", "2i", 0.1713, 0.2158, 0.1546], ["La", "2i", 0.2608, 0.3601, 0.495], ["Nb", "2i", 0.315, 0.0445, 0.8027], ["Nb", "2i", 0.3261, 0.5402, 0.8003], ["Te", "2i", 0.1696, 0.7012, 0.2003], ["Te", "2i", 0.236, 0.87, 0.4977], ["O", "2i", 0.0004, 0.101, 0.7874], ["O", "2i", 0.0072, 0.4804, 0.8195], ["O", "2i", 0.0319, 0.1787, 0.4043], ["O", "2i", 0.1058, 0.6269, 0.3837], ["O", "2i", 0.2131, 0.7848, 0.8179], ["O", "2i", 0.2493, 0.0663, 0.969], ["O", "2i", 0.3177, 0.4459, 0.9643], ["O", "2i", 0.3185, 0.0419, 0.5895], ["O", "2i", 0.3486, 0.6509, 0.5731], ["O", "2i", 0.3564, 0.3149, 0.7193], ["O", "2i", 0.3956, 0.3897, 0.2583], ["O", "2i", 0.4156, 1.0019, 0.2193]], "relaxed_in": "r²SCAN", "starting_structure": "a measured one from the Crystallography Open Database"}, "ground_state": {"method": "r²SCAN", "program": "dft", "energy_above_hull_meV_per_atom": 0, "magnetic_order": "none"}, "notes_on_the_results": {"notes": ["The electrons are so heavy that they may hop rather than move in bands, which the calculation assumes.", "The bands have a gap of 3.85 eV, against a gap of 3.87 eV without spin–orbit coupling. r²SCAN puts empty f bands too low and filled ones too high, so these results would be unreliable if the narrow f bands of La lay near a band edge, which this calculation doesn't tell.", "Within 0.3 eV of their bottom, the conduction bands have minima at the zone-boundary point k = (0.5, 0, 0) (one valley), at the zone-boundary point k = (0, 0.5, 0.5) (one valley), at the zone-boundary point k = (0, 0.5, 0.5) (one valley, 0.07 eV higher), at the zone-boundary point k = (0.5, 0, 0.5) (one valley, 0.09 eV higher) and further off at other points. Here k is in the reciprocal axes of the conventional cell. Valleys with a barrier of under 15 meV between them count as one. Where two bands cross, the interpolation can make the crossing look like a valley.", "The sums count the calculated bands' states within 1.2 eV of the band edges, with BoltzTraP2's limit on the Fermi function's argument (fd._FD_XMAX) set to 60. For the second set, our script finds the mean squared velocity at each energy in bins of 0.005 meV, on up to eight randomly shifted k-meshes.", "BoltzTraP2 interpolated the bands from 482 k-points that symmetry leaves distinct, and misses further points near the edges by about 1 meV. The crystal's lattice planes lie up to 10.3 Å apart, so each k-point near a band edge was put on a line of 12 across the zone, at right angles to those planes. As a check, the sums were repeated with lines of half as many, and with a Fourier series that is smoother from one line to the next, each time with other random shifts. That changes the given tables of Seebeck coefficients and conductivities by 1% or less, with a coefficient's size taken as at least 86 μV/K and at most 500.", "The highest power factor is sought among the dopings of 10¹⁷ to 10²¹ per cm³ that give the coefficient the carriers' own sign, and leave the Fermi level within 0.5 eV of the gap. At 900 K it is still rising at one of those limits."]}, "run_times": {"this_property": ["r²SCAN+SOC single point with band energies, 3 runs (36 atoms, 24 k-points): from 65 s (bands at 43 k-points) to 94 s (bands at 57 k-points) on 16 vCPUs (AMD EPYC), summing to 4.2 min.", "r²SCAN+SOC single point with band energies, 3 runs (36 atoms, 24 k-points): from 3.7 min (bands at 124 k-points) to 4.4 min (bands at 123 k-points) on 16 vCPUs (Intel Xeon), summing to 12 min.", "BoltzTraP2, band interpolation and Boltzmann transport, 3 runs (36 atoms, 32 bands): from 61 s (242 irreducible k-points) to 64 s (482 irreducible k-points) on 4 vCPUs (AMD EPYC), summing to 3.1 min.", "BoltzTraP2, band interpolation and search for valleys (36 atoms, 32 bands, 118 irreducible k-points): 2 s on 4 vCPUs (Intel Xeon).", "Together these used 4.5 vCPU-hours."]}}